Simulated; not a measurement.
{"material": "amorphous Si₆₄Mg₃₆ oxynitride with 63% N", "family": "silicate glasses and oxynitrides", "design": {"base": "Si", "second": "Mg", "second_percent": 36, "third": null, "third_percent": 0, "fourth": null, "fourth_percent": 0, "nitrogen": 63}, "nominal_atomic_percent": {"Mg": 16.02, "N": 34.96, "O": 20.53, "Si": 28.48}, "method": "One cell of this glass, which learned potentials quenched from the melt and DFT then relaxed. One cell's values scatter about the glass's. Springs kept the hot anions from pairing. So fast a quench leaves more disorder than a real glass has, and the composition may really crystallise or unmix. VASP then calculated the cells in r²SCAN+rVV10 at one k-point, without spin. A learned potential proposes how the ions follow a strain or a field, and directions in which it slides are pinned. That can leave one cell's modulus a fifth too high. The moduli are Voigt's averages, an upper bound. Neighbours are counted within 1.32 times the cation's usual distance to its three nearest anions, and their means are over the cations. The mean bond length averages each kind of bond's median. The formation energy is from the elements' crystals and molecules, with no correction. The electrons' responses are plain r²SCAN's. The spectrum is of independent electrons on a finer mesh, with the empty bands raised by HSE06's shift. Tauc's line is fitted where α is 30,000 to 200,000 per cm, and no gap is given where it ends well below the cells' lowest transitions. The index is at 633 nm, from ε∞ in a finite field, with that spectrum's dispersion.", "check_against_measurements": {"summary": "Against measurements on dense films and bulk glasses of oxides and oxynitrides, this method's mean error, and its root-mean-square error in a change, were: density 1% low and 5% (45 cases); Young's modulus 18% low and 21% (29 cases); index 1% high and 3% (34 cases); dielectric constant κ 3% low and 37% (76 cases); Tauc gap 13% low and 23% (31 cases, and 1 with no value). Over amorphous materials of all sorts, they were 1% high and 2% for 50 bond lengths, and 1% high and 13% for 53 coordination numbers. No formation energy or thermal conductivity was compared.", "properties": {"density": {"bar": "met", "least_change_taken_as_resolved": "12%"}, "Young's modulus": {"bar": "missed, with an error in a change of 21% (23% among films), against a bar of 11% and 64% for predicting no change", "least_change_taken_as_resolved": "26%"}, "refractive index": {"bar": "missed, with an error in a change of 4.1% among films, against a bar of 3.5% and 19% for predicting no change", "least_change_taken_as_resolved": "7%"}, "dielectric constant κ": {"bar": "missed, with an error in a change of 37% (45% among films), against a bar of 15% and 90% for predicting no change", "least_change_taken_as_resolved": "45%"}, "Tauc gap": {"bar": "missed, with an error in a change of 23%, against a bar of 9% and 39% for predicting no change", "least_change_taken_as_resolved": "26%"}, "mean bond length": {"bar": "missed, with an error in a change of 2.7% among films, against a bar of 2% and 22% for predicting no change", "least_change_taken_as_resolved": "4%"}, "mean coordination number": {"bar": "missed, with an error in a change of 13% (15% among films), against a bar of 10% and 69% for predicting no change", "least_change_taken_as_resolved": "17%"}}}, "atoms_in_the_cell": {"Mg": 17, "N": 36, "O": 21, "Si": 29}, "density_g_per_cm3": 2.887, "youngs_modulus_gpa": 170.073, "mean_coordination": 4.261, "mean_bond_length_angstrom": 1.872, "formation_energy_ev_per_atom": -1.767, "static_dielectric_constant": 9.271, "refractive_index": 1.867, "tauc_gap_ev": 4.415, "bulk_modulus_gpa": 118.988, "shear_modulus_gpa": 67.394, "electronic_dielectric_constant": 3.397, "hse06_gap_between_levels_at_gamma_ev": 4.294, "failures": [], "structure_from_the_learned_potential": {"cubic_cell_side_angstrom": 10.604, "positions_angstrom": {"Mg": [[9.392, 7.949, 9.724], [0.517, 0.119, 3.423], [1.39, 7.239, 4.5], [1.498, 4.963, 6.348], [4.576, 0.394, 0.652], [7.001, 7.666, 6.629], [3.941, 7.717, 10.553], [1.757, 2.326, 4.331], [10.062, 7.34, 7.051], [5.231, 5.361, 1.597], [9.654, 3.312, 2.49], [9.634, 2.148, 8.878], [6.903, 4.41, 8.105], [7.745, 10.41, 0.235], [6.401, 1.125, 8.953], [2.619, 2.086, 9.346], [1.912, 7.625, 8.204]], "N": [[3.012, 4.749, 2.037], [7.121, 3.834, 10.23], [6.209, 2.466, 7.582], [5.75, 6.908, 0.524], [1.09, 8.258, 6.372], [10.045, 6.625, 3.641], [3.854, 3.418, 8.489], [2.532, 0.329, 8.037], [3.968, 1.947, 5.973], [6.567, 2.449, 4.881], [10.489, 10.599, 7.505], [7.58, 6.126, 5.294], [7.828, 0.22, 3.559], [2.991, 5.941, 7.485], [3.219, 5.776, 10.167], [5.409, 0.994, 3.164], [7.436, 8.5, 10.215], [3.022, 1.822, 0.863], [3.66, 3.009, 3.613], [7.887, 0.362, 6.379], [0.778, 1.225, 10.036], [0.643, 1.945, 2.441], [5.128, 5.423, 3.61], [1.691, 0.365, 5.245], [1.465, 9.956, 1.748], [0.869, 8.992, 9.649], [7.71, 2.688, 2.128], [2.15, 7.499, 1.376], [5.228, 4.685, 6.376], [8.746, 3.027, 6.924], [9.991, 7.917, 1.058], [8.345, 0.54, 9.105], [5.047, 7.183, 5.806], [4.093, 9.744, 6.405], [5.984, 6.523, 8.212], [3.1, 8.483, 3.905]], "O": [[8.136, 6.149, 9.626], [6.307, 1.275, 0.314], [8.6, 8.592, 7.591], [10.195, 5.701, 6.114], [0.098, 6.492, 8.796], [9.314, 4.091, 4.358], [0.793, 5.255, 0.529], [8.95, 5.247, 1.435], [3.611, 8.383, 8.783], [9.617, 1.667, 4.737], [4.038, 9.275, 1.282], [1.426, 4.201, 8.73], [5.768, 9.06, 4.332], [0.797, 3.224, 5.797], [2.38, 5.431, 4.638], [9.978, 9.773, 4.885], [5.147, 3.392, 1.32], [4.917, 10.556, 9.183], [6.502, 9.535, 1.765], [9.677, 4.102, 9.729], [7.74, 7.347, 2.328]], "Si": [[2.848, 8.851, 2.289], [3.915, 9.814, 8.163], [3.005, 0.519, 6.301], [0.97, 10.524, 8.902], [8.399, 4.816, 10.553], [0.371, 5.102, 9.573], [0.649, 9.839, 6.085], [4.34, 8.596, 5.083], [2.275, 5.82, 0.933], [9.803, 3.084, 5.612], [3.545, 4.832, 3.704], [0.87, 8.604, 0.729], [4.632, 6.18, 7.135], [9.182, 5.728, 4.807], [6.635, 2.791, 0.836], [8.781, 10.29, 7.748], [1.384, 1.174, 1.112], [6.658, 7.053, 9.646], [3.037, 4.853, 8.792], [5.925, 5.731, 5.048], [6.857, 8.035, 1.167], [4.856, 2.058, 4.469], [7.362, 2.104, 6.435], [9.314, 6.852, 2.159], [6.288, 10.12, 3.281], [4.731, 3.127, 7.091], [3.592, 3.083, 1.84], [7.071, 1.803, 3.367], [8.769, 0.272, 4.941]]}}, "structure_relaxed_by_dft": {"cubic_cell_side_angstrom": 10.595, "positions_angstrom": {"Mg": [[9.382, 7.939, 9.7], [0.522, 0.119, 3.429], [1.385, 7.238, 4.497], [1.496, 4.958, 6.32], [4.592, 0.374, 0.637], [6.993, 7.66, 6.634], [3.926, 7.713, 10.543], [1.751, 2.325, 4.318], [10.051, 7.321, 7.043], [5.272, 5.339, 1.625], [9.661, 3.33, 2.488], [9.629, 2.154, 8.865], [6.912, 4.419, 8.086], [7.749, 10.397, 0.244], [6.402, 1.124, 8.953], [2.609, 2.084, 9.346], [1.904, 7.601, 8.214]], "N": [[3.032, 4.743, 2.014], [7.096, 3.844, 10.225], [6.211, 2.474, 7.584], [5.73, 6.891, 0.523], [1.092, 8.241, 6.37], [10.036, 6.623, 3.633], [3.851, 3.417, 8.493], [2.537, 0.327, 8.032], [3.977, 1.947, 5.973], [6.568, 2.457, 4.881], [10.491, 10.587, 7.497], [7.583, 6.124, 5.308], [7.826, 0.213, 3.549], [2.975, 5.922, 7.461], [3.15, 5.81, 10.127], [5.405, 1.0, 3.169], [7.427, 8.482, 10.206], [3.03, 1.803, 0.861], [3.66, 3.009, 3.61], [7.884, 0.363, 6.377], [0.775, 1.222, 10.032], [0.654, 1.95, 2.443], [5.13, 5.416, 3.616], [1.694, 0.368, 5.243], [1.464, 9.956, 1.74], [0.87, 8.979, 9.639], [7.722, 2.693, 2.129], [2.124, 7.49, 1.393], [5.227, 4.686, 6.378], [8.747, 3.034, 6.928], [9.96, 7.929, 1.051], [8.348, 0.543, 9.107], [5.049, 7.184, 5.806], [4.102, 9.744, 6.397], [5.973, 6.515, 8.206], [3.094, 8.482, 3.907]], "O": [[8.128, 6.136, 9.589], [6.315, 1.273, 0.32], [8.593, 8.583, 7.592], [10.2, 5.689, 6.103], [0.098, 6.475, 8.797], [9.309, 4.092, 4.347], [0.78, 5.228, 0.549], [8.928, 5.264, 1.428], [3.607, 8.368, 8.765], [9.588, 1.673, 4.728], [4.028, 9.262, 1.275], [1.417, 4.169, 8.735], [5.757, 9.042, 4.303], [0.802, 3.22, 5.783], [2.372, 5.435, 4.614], [9.979, 9.765, 4.883], [5.153, 3.379, 1.33], [4.923, 10.535, 9.182], [6.497, 9.541, 1.749], [9.66, 4.087, 9.727], [7.716, 7.352, 2.333]], "Si": [[2.837, 8.842, 2.29], [3.917, 9.803, 8.151], [3.011, 0.527, 6.295], [0.97, 10.514, 8.899], [8.383, 4.816, 10.54], [0.369, 5.083, 9.578], [0.657, 9.823, 6.084], [4.341, 8.592, 5.081], [2.261, 5.819, 0.938], [9.795, 3.088, 5.609], [3.543, 4.832, 3.689], [0.857, 8.603, 0.729], [4.619, 6.179, 7.134], [9.177, 5.728, 4.799], [6.639, 2.787, 0.839], [8.78, 10.288, 7.743], [1.386, 1.169, 1.11], [6.648, 7.039, 9.638], [3.018, 4.846, 8.777], [5.928, 5.724, 5.052], [6.831, 8.03, 1.163], [4.861, 2.066, 4.472], [7.362, 2.109, 6.437], [9.295, 6.863, 2.158], [6.281, 10.117, 3.271], [4.731, 3.131, 7.095], [3.594, 3.069, 1.834], [7.086, 1.805, 3.371], [8.76, 0.263, 4.935]]}}, "run_times": ["melt and quench on the learned potential PET-MAD-S 1.6, 6 runs (97 to 103 atoms): 5,450 to 7,848 s each on 4 vCPUs (AMD EPYC).", "r²SCAN+rVV10 relaxation in VASP, 6 runs (97 to 103 atoms): 172 to 270 s each on 16 vCPUs (AMD EPYC, Intel Xeon).", "r²SCAN response to a field in VASP, 4 runs (97 to 103 atoms): 498 to 594 s each on 16 vCPUs (AMD EPYC, Intel Xeon).", "r²SCAN+rVV10 force constants in VASP, 4 runs (97 to 103 atoms): 315 to 1,181 s each on 16 vCPUs (AMD EPYC, Intel Xeon).", "r²SCAN+rVV10 elastic constants in VASP, 6 runs (97 to 103 atoms): 499 to 957 s each on 16 vCPUs (AMD EPYC, Intel Xeon).", "HSE06 levels in VASP, 4 runs (97 to 103 atoms): 77 to 120 s each on 16 vCPUs (Intel Xeon).", "r²SCAN optical spectrum in VASP, 4 runs (97 to 103 atoms): 317 to 397 s each on 16 vCPUs (AMD EPYC, Intel Xeon)."]}